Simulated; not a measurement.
{"formula": "Li8As2Po", "space_group": "Immm", "property": "electric field gradients and quadrupole couplings", "method": {"name": "r²SCAN", "program": "dft", "known_error": "In our tests on 74 crystals, 83 quadrupole couplings of various elements lay typically 10% from the measured ones, and within 25% four times in five, though small ones can be far off."}, "notes": ["The gradients are for atoms at rest. Vzz is the tensor's principal value of largest size. A coupling is the size of eQVzz/h, for the isotope's tabulated quadrupole moment Q (Stone, IAEA, INDC(NDS)-0833, 2021). A site's number counts its element's sites in the structure's order.", "Spin–orbit coupling is left out, which can move the gradients at and beside Po. In our tests it moved some heavy elements' by next to nothing, and Bi's in Bi₂Se₃ by over half.", "We haven't compared a gradient at Po with measurement, so the known error doesn't cover it.", "The remaining notes are on the crystal's structure and ground state.", "Nearly all the compounds of Po from which the hull is built are copies of like elements' compounds, so a missing competing phase is likelier than usual.", "Without spin–orbit coupling, the gap in r²SCAN of a compound of Pb, Bi or Po can be far wider than the real one, as it is in PbTe and Bi₂Te₃.", "With spin–orbit coupling a gap in r²SCAN is usually too narrow, so it needn't be nearer the real one than the gap without."], "caution": "Some of these results are doubtful; see the notes after them.", "values": {"sites": {"Li1": {"Vzz_1e21_V_per_m2": -0.174, "asymmetry": 0.16, "isotope": "7Li", "quadrupole_coupling_size_MHz": 0.168, "highest_NQR_line_MHz": 0.085}, "Li2": {"Vzz_1e21_V_per_m2": -0.047, "asymmetry": 0.65, "isotope": "7Li", "quadrupole_coupling_size_MHz": 0.046, "highest_NQR_line_MHz": 0.024}, "Li3": {"Vzz_1e21_V_per_m2": 0.13, "asymmetry": 0.43, "isotope": "7Li", "quadrupole_coupling_size_MHz": 0.126, "highest_NQR_line_MHz": 0.065}, "As": {"Vzz_1e21_V_per_m2": -3.38, "asymmetry": 0.75, "Vzz_axis": "along a", "isotope": "75As", "quadrupole_coupling_size_MHz": 25.4, "highest_NQR_line_MHz": 13.8}, "Po": {"Vzz_1e21_V_per_m2": 7.67, "asymmetry": 0.9}}}, "structure": {"cell": {"a": 4.358, "b": 6.475, "c": 13.299}, "sites": [["Li", "4g", 0, 0.3038, 0], ["Li", "4i", 0, 0, 0.172], ["Li", "8l", 0, 0.2217, 0.3323], ["As", "4j", 0.5, 0, 0.3214], ["Po", "2b", 0, 0.5, 0.5]], "relaxed_in": "r²SCAN", "starting_structure": "a guess, made by putting other elements into another crystal's structure, with its cell estimated from like compounds, by learned potentials and a fit to DFT's volumes"}, "ground_state": {"method": "r²SCAN", "program": "dft", "energy_above_hull_meV_per_atom": 36, "magnetic_order": "none"}, "notes_on_the_results": {"notes": ["By Löwdin's projections, As's p orbital along the axis of Vzz holds 1.67 electrons, and the two across it 1.64 each on average. These counts move charge from anions to cations, so they compare only between sites with like neighbours, and to about 0.03 electron. In our tests an imbalance of under 0.2 electron followed the gradient poorly.", "Where the asymmetry is near 1, Vzz's sign and axis say little."]}, "run_times": {"this_property": ["r²SCAN single point with electric field gradients (11 atoms, 192 k-points): 16 s on 4 vCPUs (Intel Xeon).", "r²SCAN single point (11 atoms, 192 k-points): 18 s on 4 vCPUs (Intel Xeon).", "Together these used 2.3 vCPU-minutes."]}}